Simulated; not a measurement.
{"step": "Ru(CH3CH(CH2)CH3)Cl3* → RuCl3* + CH3CH(CH2)CH3*", "abbreviations": {"CH3CH(CH2)CH3": "isobutyl, C4H9"}, "face": "RuAl(110)", "about": "Part of a network of reactions for the thermal atomic layer deposition of RuAl on itself. The slab was cut from the crystal at rev-vdW-DF2's lattice (a = 2.993 Å), and is 6.3 Å thick, with its lowest 50% of atoms held and Al and Ru outermost. In rev-vdW-DF2 its surface energy is 42% above that of the lowest face that was tried, (100), at chemical potentials midway between those of the film's equilibria with its two neighbouring solids. In rev-vdW-DF2's tests of this slab with Cl, CO and an adatom, a finer k-mesh than the energies' moved an energy of adsorption by up to 0.007 eV (0.4%), a wider cell (where the site was the same) by 0.01 eV (0.6%), and more held layers by 0.05 eV (2.7%), where the percentages are of those energies' mean size. The clean slab has no moment in rev-vdW-DF2, but r²SCAN+rVV10 has a magnetic state that is 1 meV an atom lower, which isn't used.", "method": "Plane-wave PAW DFT in our DFT code. rev-vdW-DF2 made the structures and vibrations, from starts that learned potentials proposed, and r²SCAN+rVV10, optB88-vdW and RPBE are single points on those structures. optB88-vdW is close kin to rev-vdW-DF2, so their agreement shows little, and RPBE has no dispersion, so it binds large fragments too weakly. A star marks what is adsorbed. Each fragment is alone in its cell on a clean face, where a film that grows is crowded and rough. Energies are electronic, with no zero-point energy unless they say so. The slab is Al32Ru32, with its lowest 32 atoms held, in a cell of 1.01 nm² by 25 Å, with a dipole correction. Its k-mesh is 2×2 shifted for structures and 3×3 for energies, which are extrapolated from a Gaussian smearing of 0.2 eV. Each energy had a search for lower electronic states. rev-vdW-DF2's also tested for a magnet, and the other methods have spin only where it found one. Wavenumbers are with the slab held still, so by the reduced mass the stretch of a bond to one of its atoms is too low, by up to about half where that atom is much the lighter. Reactants and products are each at their lowest found, and apart, from runs that aren't among those timed here. Atoms count as bonded within 1.22 times the sum of their covalent radii plus 0.1 Å, and hollows of different stacking aren't told apart.", "search": "The learned potential PET-MAD began 18 scans and 40 guesses with the bonds half made, and refined the lowest, which it also tried at 24 other places. Another learned potential climbed from 32 copies of the lowest tops. DFT tried 2 of the lowest paths, and a lower one may exist. Moves between sites and conformers are taken to be faster than the step. One calculator jumped between all these structures, which is the likely cause of any warning on its trajectory's energy.", "known_errors": ["Against 15 barriers of small molecules on Ru, Rh, Ir and NiAl, derived from measurements (three are those of functionals that match molecular beams, one of them RPBE), the mean absolute error was 0.41 eV (46% of the mean size) in rev-vdW-DF2, 0.50 (55%) in r²SCAN+rVV10, 0.35 (39%) in optB88-vdW and 0.16 (18%) in RPBE. On average rev-vdW-DF2 put the 7 from the gas 0.56 eV (77%) too low, the 5 splittings on the surface 0.29 eV (31%) too low and the 3 recombinations 0.28 eV (22%) too high. In rev-vdW-DF2, 29 differences between them of over 0.2 eV (0.87 on average) were 58% off, and 86% had the right sign. So rev-vdW-DF2 missed our pass mark (0.2 eV and 25%, with differences under 50% off and 85% right in sign). RPBE met it. Trends between faces are barely tested. No measured case had a halogen, a precursor or a large ligand, or was on Mo or a silicide.", "In all 26 whole reactions that were checked against tabulated enthalpies (of metal halides, carbonyls and RuO₄), all four methods put the way from the gaseous precursor to the film too far uphill, by a mean 1.6 to 1.9 eV a molecule (47% to 57% of the mean size). Their spread doesn't show this error, and how it's shared among the steps is unknown.", "A random 162 steps were searched again on PET-MAD alone, about three times as hard and from another seed. In rev-vdW-DF2 its top was over 0.1 eV lower (about 14% of a typical barrier) in 24, and that much higher in 11. Only 10 of the lower ones were converged saddles that lead to the products, and those were at most 0.5 eV lower.", "As a test of the program alone, VASP made r²SCAN+rVV10 single points on the same structures for 1099 steps of smaller fragments without spin. Its barriers differed from our DFT code's by a mean 0.004 eV (0.6% of their mean size), and by at most 0.03."], "outcome": "The top is a saddle that was converged on DFT's forces, with a negative curvature along its mode. DFT relaxations from its two sides gave the structures before and after it. Those could stop at 0.05 eV/Å, so either may be a shelf and no true minimum.", "top_above_the_reactants_eV": {"rev-vdW-DF2": 0.77, "r²SCAN+rVV10": 0.81, "optB88-vdW": 0.7, "RPBE": 0.64, "range": "0.17 eV, 23% of their mean size (0.11 eV without RPBE)"}, "reaction_energy_eV": {"rev-vdW-DF2": 0.36, "r²SCAN+rVV10": 0.32, "optB88-vdW": 0.51, "RPBE": 0.44, "range": "0.19 eV, 47% of their mean size (0.19 eV without RPBE)", "signs": "agree"}, "rates": {"about": "By transition-state theory, at kT/h over the highest in free energy of the top and the two sides, with no tunnelling, diffusion or count of equivalent paths. Where two fragments meet, a constant is per site, and is to be multiplied by both coverages. The adsorbate's atoms vibrate harmonically on a rigid slab, with imaginary modes and those under 50 cm⁻¹ raised to that, which understates the entropy of what is loosely bound.", "°C": [200, 300, 400], "forward": {"rev-vdW-DF2_zero_point_change_to_the_top_eV": -0.01, "rev-vdW-DF2_prefactor_over_the_top_at_300_°C_per_s": "4.1e+13", "log10_rate_constant_per_s": {"rev-vdW-DF2": [5.5, 6.9, 8.0], "r²SCAN+rVV10": [5.0, 6.6, 7.7], "optB88-vdW": [6.1, 7.5, 8.5], "RPBE": [6.8, 8.0, 8.9], "range": [1.8, 1.4, 1.2], "range_without_RPBE": [1.1, 0.9, 0.8]}}, "backward": {"rev-vdW-DF2_zero_point_change_to_the_top_eV": 0.02, "rev-vdW-DF2_prefactor_over_the_top_at_300_°C_per_s": "1.1e+13", "log10_rate_constant_per_s": {"rev-vdW-DF2": [8.4, 9.2, 9.8], "r²SCAN+rVV10": [7.5, 8.5, 9.2], "optB88-vdW": [10.6, 11.1, 11.4], "RPBE": [10.6, 11.1, 11.4], "range": [3.1, 2.6, 2.2], "range_without_RPBE": [3.1, 2.6, 2.2]}}}, "in_rev-vdW-DF2": {"apart": {"Ru(CH3CH(CH2)CH3)Cl3*": "Ru to 1 Al and 2 Ru; C to 1 Ru; H to 1 Ru; Cl to 1 Ru (×3)", "RuCl3*": "Ru to 2 Al and 2 Ru; Cl to 1 Ru; Cl to 2 Ru (×2)", "CH3CH(CH2)CH3*": "C to 1 Al and 2 Ru; H to 1 Ru (×2); C to 1 Ru"}, "along_the_path": {"before": {"eV_against_the_top_on_the_structures_mesh": -0.44, "parting_Ru1–C2_Å": 2.34, "bonded": "Ru to 1 Al and 1 Ru; C to 1 Ru; H to 1 Ru; Cl to 1 Ru (×3)"}, "top": {"eV_against_the_top_on_the_structures_mesh": 0.0, "parting_Ru1–C2_Å": 3.47, "bonded": "Ru to 1 Al and 2 Ru; C to 1 Ru; H to 1 Ru; Cl to 1 Ru (×3)"}, "after": {"eV_against_the_top_on_the_structures_mesh": -0.03, "parting_Ru1–C2_Å": 4.01, "bonded": "Ru to 1 Al and 3 Ru; C to 1 Ru; H to 1 Ru; Cl to 1 Ru (×3)"}}, "at_the_top": {"bonds_to_the_slab_Å": {"Ru1–Al(s)": [2.29], "Ru1–Ru(s)": [2.82, 3.12], "C2–Ru(s)": [2.16], "H9–Ru(s)": [1.95], "Cl15–Ru(s)": [2.39], "Cl16–Ru(s)": [2.41], "Cl17–Ru(s)": [2.39]}, "own_bonds_Å": {"C2–C5": 1.53, "C5–C7": 1.52, "C5–C11": 1.54, "Ru1–Cl15": 2.34, "Ru1–Cl16": 2.34, "Ru1–Cl17": 2.4}, "bader_charge_e": -1.49, "bader_charges_e": {"Ru1": 0.06, "C2": -0.2, "C5": 0.09, "C7": 0.01, "C11": 0.02, "Cl15": -0.45, "Cl16": -0.47, "Cl17": -0.45}, "work_function_eV": {"clean": 4.91, "with_it": 4.79}, "d_band_centre_of_the_bonded_atoms_when_clean_eV": -0.83, "largest_move_of_a_slab_atom_Å": 0.33, "wavenumbers_cm-1": "81i 40 45 57 69 76 93 115 141 144 184 200 210 211 220 243 251 275 297 303 375 456 481 562 775 848 904 943 960 1004 1085 1133 1167 1269 1277 1316 1347 1352 1373 1427 1441 1444 2562 2813 2891 2911 2931 2951 2996 3003 3005", "structure_Å": "Ru1 0.00 0.00 1.92; C2 0.90 -3.33 2.31; H3 1.76 -3.97 2.58; H4 1.18 -2.30 2.63; C5 -0.31 -3.79 3.13; H6 -1.20 -3.19 2.85; C7 -0.64 -5.26 2.91; H8 -1.39 -5.63 3.63; H9 -1.17 -5.46 1.93; H10 0.25 -5.91 2.99; C11 -0.04 -3.54 4.62; H12 -0.90 -3.83 5.23; H13 0.17 -2.48 4.81; H14 0.83 -4.13 4.96; Cl15 -2.19 -0.55 2.52; Cl16 2.27 0.21 2.46; Cl17 -0.57 2.25 2.53; Al(s) 0.04 -0.47 -0.32; Ru(s) -0.72 2.07 0.15; Ru(s) -2.53 -0.45 0.15; Ru(s) 0.92 -2.86 0.21; Ru(s) -0.85 -5.35 0.01; Ru(s) 2.58 -0.40 0.14"}}, "run_times": ["a search for a fragment's poses with the learned potential PET-MAD (81 atoms): 617 s on 16 vCPUs (AMD EPYC).", "a search for a step's saddles with the learned potential PET-MAD (81 atoms): 1,077 s on 16 vCPUs (Intel Xeon).", "rev-vdW-DF2 search for a saddle and its ends in our DFT code, with the learned potential PET-MAD choosing the steps (81 atoms): 476 s on 16 vCPUs (AMD EPYC).", "rev-vdW-DF2 relaxation of a slab in our DFT code (64 atoms): 22 s on 16 vCPUs (AMD EPYC).", "rev-vdW-DF2 single point on a slab in our DFT code, with a search for lower electronic states, 3 runs (64 to 81 atoms): 15 to 615 s each on 16 vCPUs (AMD EPYC, Intel Xeon).", "r²SCAN+rVV10 single point on a slab in our DFT code, with a search for lower electronic states, 2 runs (64 to 81 atoms): 186 to 202 s each on 16 vCPUs (Intel Xeon).", "optB88-vdW single point on a slab in our DFT code, with a search for lower electronic states, 2 runs (64 to 81 atoms): 29 to 43 s each on 16 vCPUs (AMD EPYC).", "RPBE single point on a slab in our DFT code, with a search for lower electronic states, 2 runs (64 to 81 atoms): 24 to 30 s each on 16 vCPUs (AMD EPYC).", "searches for saddles and their ends with a learned potential, and not DFT (81 atoms): 25 s on one shared H100.", "rev-vdW-DF2 force constants of an adsorbate by finite differences in our DFT code, 3 runs (81 atoms): 367 to 388 s each on 16 vCPUs (AMD EPYC)."]}